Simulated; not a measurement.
{"formula": "K2Pb(OH)6", "space_group": "R-3", "property": "Seebeck coefficient against doping and temperature", "of": {"carriers": "electrons"}, "method": {"name": "Boltzmann equation at a constant relaxation time, on r²SCAN's bands with spin–orbit coupling", "program": "The DFT code and BoltzTraP2 26.3.1", "known_error": "In our only tests with gaps over 1 eV in r²SCAN, on three oxides and TiCoSb, whose gaps reach 2.2 eV, it fell short of all 14 measured coefficients, typically by a third."}, "notes": ["BoltzTraP2 interpolated the bands from 133 k-points that symmetry leaves distinct, and misses further points near the edges by about 1 meV.", "Each mass is that of one parabolic band with as many electrons and the same conductivity or Seebeck coefficient.", "The values without an axis are for grains of all orientations side by side.", "While one sign of carrier conducts, the coefficient depends on how the relaxation time changes with energy, and not on its length. The second set of values has scattering in proportion to the density of states, which in doped crystals missed measurements by more, nearly always falling short, and sometimes had the wrong sign.", "The highest power factor is sought among the dopings of 10¹⁷ to 10²¹ per cm³ that give the coefficient the carriers' own sign, and leave the Fermi level within 0.5 eV of the gap.", "Doping only moves the Fermi level in the static crystal's bands, which is crude at 10²¹ per cm³. Phonon drag and polarons are left out, and whether the crystal can be so doped or so heated isn't calculated.", "The remaining notes are on the crystal's structure and ground state.", "The gap in r²SCAN is typically 20 to 30% too narrow, by our tests."], "caution": "Some of these results are doubtful; see the notes after them.", "values": {"net_doping_per_cm3": [1e+18, 1e+19, 1e+20, 1e+21], "seebeck_coefficient_microvolt_per_K": {"300 K": [-404, -214, -69, null], "600 K": [-495, -300, -126, null], "900 K": [-550, -353, -170, null]}, "seebeck_coefficient_with_scattering_by_density_of_states_microvolt_per_K": {"300 K": [-353, -168, -42, null], "600 K": [-443, -249, -84, null], "900 K": [-495, -299, -119, null]}, "seebeck_coefficient_by_axis_microvolt_per_K": {"a": {"300 K": [-404, -213, -69, null], "600 K": [-495, -299, -126, null], "900 K": [-549, -352, -168, null]}, "c": {"300 K": [-405, -214, -70, null], "600 K": [-496, -301, -128, null], "900 K": [-552, -355, -171, null]}}, "conductivity_over_relaxation_time_1e18_per_ohm_m_s": {"300 K": [0.055, 0.54, 5.1, null], "600 K": [0.052, 0.52, 4.9, null], "900 K": [0.049, 0.49, 4.7, null]}, "conductivity_over_relaxation_time_by_axis_1e18_per_ohm_m_s": {"a": {"300 K": [0.052, 0.51, 4.8, null], "600 K": [0.049, 0.49, 4.6, null], "900 K": [0.047, 0.46, 4.4, null]}, "c": {"300 K": [0.061, 0.6, 5.7, null], "600 K": [0.058, 0.58, 5.5, null], "900 K": [0.055, 0.55, 5.3, null]}}, "fermi_level_above_the_conduction_band_bottom_eV": {"300 K": [-0.06, 0.01, 0.15, null], "600 K": [-0.17, -0.04, 0.13, null], "900 K": [-0.3, -0.12, 0.1, null]}, "conductivity_mass_in_electron_masses": {"300 K": [0.51, 0.52, 0.56, null], "600 K": [0.54, 0.54, 0.57, null], "900 K": [0.57, 0.57, 0.6, null]}, "seebeck_mass_in_electron_masses": {"300 K": [0.5, 0.5, 0.51, null], "600 K": [0.51, 0.51, 0.52, null], "900 K": [0.52, 0.52, 0.53, null]}, "highest_power_factor_over_relaxation_time_1e10_W_per_m_K2_s": {"300 K": 2.9, "600 K": 7.9, "900 K": 14}, "doping_at_that_power_factor_per_cm3": {"300 K": 3e+19, "600 K": 9e+19, "900 K": 2e+20}, "seebeck_coefficient_at_that_power_factor_microvolt_per_K": {"300 K": -133, "600 K": -134, "900 K": -141}, "gap_of_these_bands_eV": 2.82}, "structure": {"cell": {"a": 6.641, "c": 12.839}, "sites": [["K", "6c", 0, 0, 0.2875], ["Pb", "3a", 0, 0, 0], ["O", "18f", 0.0293, 0.4472, 0.762], ["H", "18f", 0.0018, 0.449, 0.1953]], "relaxed_in": "r²SCAN", "starting_structure": "a calculated one from the Materials Project"}, "ground_state": {"method": "r²SCAN", "program": "dft", "energy_above_hull_meV_per_atom": 0, "magnetic_order": "none"}, "notes_on_the_results": {"notes": ["The bands have a gap of 2.82 eV, against a gap of 2.81 eV without spin–orbit coupling.", "Within 0.3 eV of their bottom, the conduction bands have minima at Γ (one valley).", "A null Seebeck coefficient at one doping is where the Fermi level would lie over 0.5 eV beyond the gap, which wasn't calculated."]}, "run_times": {"this_property": ["r²SCAN+SOC single point with band energies, 3 runs (15 atoms, 4×4×4 k-mesh): from 6 s (bands at 15 k-points) to 17 s (bands at 86 k-points) on 16 vCPUs (AMD EPYC), summing to 34 s.", "BoltzTraP2, band interpolation and Boltzmann transport (15 atoms, 10 bands, 133 irreducible k-points): 6 s on 4 vCPUs (Intel Xeon).", "BoltzTraP2, band interpolation and search for valleys (15 atoms, 10 bands, 133 irreducible k-points): 3 s on 4 vCPUs (Intel Xeon).", "Together these used 9.7 vCPU-minutes."]}}